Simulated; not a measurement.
{"formula": "InPO4", "space_group": "Cmcm", "property": "point defect", "of": {"defect": "C on O's site", "site": ["O", "8f", 0, 0.2537, 0.0609]}, "method": {"name": "HSE06 supercell at one k-point, with the atoms held where r²SCAN left them after a search in PBEsol, and corrected for its size", "program": "VASP 6.6.1, with our DFT code for the band gap and the permittivities, and pydefect 0.10.1 for the correction", "known_error": "Only two deep acceptors' levels were checked, which were 0.06 and 0.13 eV deeper than measured."}, "notes": ["Only the nearest neighbours are listed, so longer bonds may be left out.", "The remaining notes are on the crystal's structure and ground state.", "The gap in r²SCAN is typically 20 to 30% too narrow, by our tests."], "caution": "Some of these results are doubtful; see the notes after them.", "values": {"host_band_gap_eV": 4.46, "stable_charges": null, "transition_levels": [{"charges": "+2/+1", "above_valence_band_eV": 1.71, "below_conduction_band_eV": 2.75}, {"charges": "+1/-1", "above_valence_band_eV": null, "below_conduction_band_eV": null}, {"charges": "-1/-2", "above_valence_band_eV": 4.0, "below_conduction_band_eV": 0.47}]}, "structure": {"cell": {"a": 5.334, "b": 8.029, "c": 6.813}, "sites": [["In", "4a", 0, 0, 0], ["P", "4c", 0, 0.3528, 0.25], ["O", "8f", 0, 0.2537, 0.0609], ["O", "8g", 0.239, 0.4666, 0.25]], "relaxed_in": "r²SCAN", "starting_structure": "a measured one from the Crystallography Open Database"}, "ground_state": {"method": "r²SCAN", "program": "our DFT code", "energy_above_hull_meV_per_atom": 0, "magnetic_order": "none"}, "notes_on_the_results": {"notes": ["Charges from +2 to −2 were calculated, in a supercell of 96 atoms whose images lie 10.7 Å apart. There, at one mean-value k-point, away from Γ, VASP relaxed 16 defect structures with PBEsol, and then, with r²SCAN, the best at each charge that the defect held. A relaxation stops, often at its first step in the second functional, once it is predicted to gain under 4 meV more in the first or 8 meV in the second, and that gain is counted. One that runs out of steps may have up to 50 meV left. The size correction (after Kumagai and Oba) uses a static permittivity of 6.1 to 11.8 by axis. Of two sites it is on the one that is lowest at a charge of −2, by 0.10 eV in PBEsol. Its other charges were started only there, and on another site its levels may differ.", "VASP then ran HSE06 on five of the defect's structures and on the perfect cell, with the atoms held. Those are the states that were stable in r²SCAN or might become so, and the hybrid hasn't tested any other charge. The valence-band top is the perfect cell's highest level, moved by r²SCAN's step from its k-point to the true top, and the gap of 4.5 eV is HSE06's by our DFT code.", "The study in r²SCAN has these doubts. The closed shell at a charge of 0 came out unstable beside a stable open one, from whose structure it wasn't started. So a lower form or spin of it may have been missed, and its energy and levels aren't settled. The hybrid ran only on its structures, so a level beside a charge of 0 isn't settled here either.", "As the Fermi level rises through the gap, the defect's charge seems to go from +2 to +1, then −1, then −2. (+2/+1) lies 1.71 eV above the valence-band top and 2.75 eV below the conduction-band bottom. (+1/−1) isn't settled, and came out 3.28 eV above the valence-band top and 1.18 eV below the conduction-band bottom. It takes more than one electron at once (negative U), and there the charge 0 lies 0.20 eV higher. (−1/−2) lies 4.00 eV above the valence-band top and 0.47 eV below the conduction-band bottom.", "Counting from the valence-band top, the study from r²SCAN's energies, in the same gap, has (+2/+1) at 1.64 eV; (+1/−1) at 3.18 eV; (−1/−2) at 4.12 eV. Not all of that study's levels are settled.", "At a charge of −2, it has 1 P at 1.71 Å and 3 In at 2.18 to 2.34 Å, where O had 1 P at 1.51 Å and 1 In at 2.08 Å, and lies 0.6 Å off the site, and 2 In atoms have moved 0.7 Å towards the defect's site. At a charge of −1, with one unpaired electron and 75% of the atoms' spin on one C, it has 1 P at 1.71 Å and 2 In at 2.15 to 2.31 Å, where O had 1 P at 1.51 Å and 1 In at 2.08 Å, and lies 0.5 Å off the site. At a charge of +1, with one unpaired electron and 72% of the atoms' spin on one C, it has 1 O at 1.44 Å and 1 In at 2.17 Å, where O had 1 P at 1.51 Å and 1 In at 2.08 Å (of which 1 P is now 1.79 Å away), and lies 0.7 Å off the site. At a charge of +2, it has 1 O at 1.30 Å and 1 In at 2.22 Å, where O had 1 P at 1.51 Å and 1 In at 2.08 Å (of which 1 P is now 1.87 Å away), and lies 0.8 Å off the site, and one O atom has moved 0.8 Å towards the defect's site.", "At a charge of +2, HSE06 leaves a force of 1.1 eV/Å, net of any in the perfect cell, on an atom, so that state might gain up to some tenths of an eV by relaxing.", "HSE06 often makes so wide a gap too narrow, by a few tenths of an eV or, in the widest, by over 2 eV, so levels may lie further from one edge or both than is given, and one just inside the true gap may be missed."]}, "run_times": {"this_property": ["Our DFT code, r²SCAN single point (12 atoms, 60 k-points): 4 s on 4 vCPUs (AMD EPYC).", "Our DFT code, HSE06 single point with band energies (12 atoms, 48 k-points, bands at 1 k-point): 19 s on 16 vCPUs (AMD EPYC).", "Our DFT code, r²SCAN single point with band energies (12 atoms, 180 k-points, bands at 4 k-points): 6 s on 4 vCPUs (AMD EPYC).", "Our DFT code, r²SCAN DFPT Γ-point phonons, permittivity and Born charges with their ground state (12 atoms, 60 k-points, further k-points of its own for the field's response): 15 s on 16 vCPUs (AMD EPYC).", "pydefect, finite-size charge corrections, 21 runs: 2 to 3 s each on 4 vCPUs (AMD EPYC), summing to 54 s.", "Its runs, timed or not, include those on the perfect crystal, and the semilocal search for the defect's structures."]}}